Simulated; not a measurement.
{"material": "amorphous B₀.₅Ga₀.₅O₀.₉₁N₀.₃₉ on Ge", "family": "amorphous insulators on silicon, germanium and other cubic channels", "design": {"channel": "Ge", "host": "B", "guest": "Ga", "share": 0.5, "nitrogen": 0.3}, "what": "one cell of amorphous B₀.₅Ga₀.₅O₀.₉₁N₀.₃₉", "formula": "Ga29B29N22O54", "method": "Quenched from the melt with the learned potential PET-MAD, which also gave the vibrations, and relaxed with its cell in r²SCAN (our DFT code). The gap with vibrations is from one snapshot, so its difference from the gap at rest is noisy. A gap is at Γ. It passes over one filled level for every 20 anions, and up to as many empty ones that are spread over fewer than ten atoms. The optical permittivity is from r²SCAN in VASP.", "check_against_measurements": {"summary": "This method failed its check, against internal photoemission from one group on 12 channels and photoemission from seven groups on silicon. Between channels, a change in the insulator's conduction edge over the channel's valence edge was 0.68 eV off (root mean square), where 0.5 was allowed and predicting no change gives 0.70. A change of insulator was 0.69 eV off for electrons, against 0.64, and 0.87 for holes, against 0.92. Without silica, both were about twice as far off as predicting no change. Against internal photoemission, the conduction edges of insulators other than silica lay 0.5 eV too low on silicon, on average, and 0.5 eV too high on germanium. Barriers for holes were 0.7 eV too high on average, and Al₂O₃'s and HfO₂'s on silicon 0.9 to 2.3 eV too high. Nine of the alloy channels weren't compared, SiGe among them. The channel's gap, which the barrier for electrons subtracts, is unchecked, as are the density, the permittivity and the bonds.", "properties": {}}, "caveats": ["By our own rule, a cell is partly crystallised if its cations' strongest Bragg peak is over half a perfect crystal's. Glassy ones have 0.15 to 0.4 of it, and some lie between.", "The hybrid's gaps of these glasses can miss those of real films by about 2 eV either way. Silica's is 9.9 eV against a measured 8.9 (Afanas'ev and Stesmans, 2000)."], "quench_ps": 15.3, "partly_crystallised": false, "density_g_cm3": 3.366, "optical_permittivity_zz": 2.918, "gap_ev": {"r2scan": 3.057, "hse06": 4.06, "dielectric_dependent_pbe0": 5.639, "dielectric_dependent_pbe0_with_vibrations": 5.363}, "cations": {"B": {"anions_around": 3.034, "median_bond_angstrom": 1.407}, "Ga": {"anions_around": 4.138, "median_bond_angstrom": 1.907}}, "largest_force_left_ev_angstrom": 0.038, "structure_from_learned_potential": {"lattice_angstrom": [[12.018, 0.0, 0.0], [0.0, 12.018, 0.0], [0.0, 0.0, 12.018]], "sites_fractional": [["B", 0.3419, 0.2809, 0.6447], ["O", 0.7312, 0.4752, 0.0461], ["O", 0.234, 0.1455, 0.8525], ["Ga", 0.8187, 0.1638, 0.1591], ["O", 0.6854, 0.2171, 0.2198], ["N", 0.266, 0.7135, 0.9322], ["N", 0.51, 0.9112, 0.1251], ["O", 0.3816, 0.5337, 0.6569], ["B", 0.1715, 0.3703, 0.3888], ["B", 0.2347, 0.125, 0.5449], ["N", 0.6718, 0.464, 0.2477], ["O", 0.8891, 0.66, 0.9767], ["O", 0.2863, 0.1204, 0.4439], ["N", 0.4572, 0.2622, 0.6326], ["B", 0.5676, 0.1373, 0.8884], ["O", 0.1166, 0.9811, 0.0247], ["O", 0.6708, 0.2014, 0.8682], ["B", 0.1167, 0.891, 0.093], ["Ga", 0.7765, 0.5269, 0.3534], ["O", 0.099, 0.9343, 0.7328], ["N", 0.3181, 0.3597, 0.7409], ["O", 0.5682, 0.0299, 0.9075], ["B", 0.035, 0.8664, 0.8036], ["B", 0.9252, 0.8664, 0.5069], ["Ga", 0.4073, 0.4481, 0.3827], ["B", 0.0903, 0.9677, 0.6258], ["B", 0.9512, 0.5897, 0.2697], ["B", 0.1544, 0.7548, 0.9245], ["O", 0.1109, 0.9018, 0.2079], ["O", 0.1721, 0.3882, 0.9319], ["B", 0.3899, 0.71, 0.4682], ["O", 0.4297, 0.317, 0.2946], ["B", 0.6555, 0.8184, 0.8225], ["O", 0.3635, 0.6265, 0.3959], ["Ga", 0.3214, 0.2136, 0.3253], ["O", 0.3127, 0.5392, 0.8392], ["Ga", 0.432, 0.3894, 0.1489], ["O", 0.1638, 0.0433, 0.5802], ["O", 0.2689, 0.4091, 0.4338], ["B", 0.3151, 0.6548, 0.8419], ["Ga", 0.2119, 0.0078, 0.2795], ["O", 0.2134, 0.5157, 0.0796], ["Ga", 0.2594, 0.195, 0.0687], ["B", 0.3575, 0.6202, 0.2733], ["Ga", 0.5817, 0.6075, 0.2567], ["Ga", 0.9731, 0.9673, 0.2929], ["Ga", 0.6195, 0.9461, 0.0228], ["N", 0.3014, 0.117, 0.2042], ["O", 0.3335, 0.0694, 0.9991], ["N", 0.6894, 0.5998, 0.6452], ["O", 0.179, 0.2884, 0.304], ["Ga", 0.4219, 0.0367, 0.1363], ["B", 0.6711, 0.4319, 0.133], ["N", 0.1168, 0.7794, 0.0432], ["O", 0.5644, 0.8411, 0.7626], ["N", 0.9819, 0.1034, 0.9299], ["N", 0.9045, 0.0367, 0.1767], ["Ga", 0.9409, 0.3682, 0.3603], ["O", 0.9278, 0.2492, 0.2656], ["N", 0.6728, 0.6524, 0.39], ["O", 0.4561, 0.6835, 0.5621], ["B", 0.0307, 0.6452, 0.8032], ["Ga", 0.6791, 0.3489, 0.9445], ["O", 0.6035, 0.2313, 0.4265], ["O", 0.9386, 0.6282, 0.7384], ["N", 0.0803, 0.7539, 0.8283], ["N", 0.3175, 0.3404, 0.0592], ["Ga", 0.7995, 0.7574, 0.3983], ["N", 0.3688, 0.7141, 0.751], ["Ga", 0.6015, 0.5983, 0.5214], ["B", 0.7962, 0.3811, 0.5584], ["Ga", 0.4737, 0.3105, 0.7815], ["O", 0.0077, 0.9229, 0.5586], ["Ga", 0.5627, 0.3138, 0.5404], ["Ga", 0.6755, 0.4757, 0.7312], ["N", 0.7989, 0.3878, 0.4338], ["O", 0.5303, 0.4622, 0.4772], ["B", 0.3928, 0.8519, 0.3455], ["O", 0.4754, 0.2001, 0.8806], ["O", 0.0739, 0.3645, 0.7677], ["N", 0.0942, 0.1862, 0.0763], ["O", 0.4868, 0.8038, 0.3021], ["O", 0.3347, 0.9248, 0.2892], ["N", 0.9395, 0.9069, 0.8571], ["N", 0.9674, 0.4033, 0.9291], ["O", 0.5853, 0.722, 0.1572], ["Ga", 0.4186, 0.8576, 0.7931], ["O", 0.8473, 0.2322, 0.7825], ["B", 0.3331, 0.4789, 0.7457], ["B", 0.8384, 0.9603, 0.1123], ["B", 0.0633, 0.0825, 0.0128], ["Ga", 0.2309, 0.6642, 0.0809], ["O", 0.893, 0.6343, 0.3614], ["B", 0.0743, 0.4398, 0.8737], ["O", 0.7567, 0.7799, 0.7833], ["O", 0.2943, 0.6894, 0.217], ["O", 0.0841, 0.5555, 0.8523], ["B", 0.5958, 0.2329, 0.1442], ["Ga", 0.0666, 0.1942, 0.2327], ["N", 0.8589, 0.8471, 0.0859], ["B", 0.7775, 0.1616, 0.8299], ["O", 0.5238, 0.1555, 0.1178], ["N", 0.895, 0.8808, 0.3926], ["O", 0.2506, 0.2187, 0.6141], ["B", 0.9124, 0.0233, 0.8735], ["O", 0.6689, 0.8279, 0.9368], ["N", 0.5888, 0.3476, 0.0937], ["O", 0.0709, 0.4017, 0.426], ["B", 0.3084, 0.0641, 0.8864], ["Ga", 0.96, 0.2536, 0.9805], ["O", 0.8037, 0.0528, 0.8433], ["O", 0.815, 0.2591, 0.0368], ["B", 0.5266, 0.8144, 0.1907], ["O", 0.9193, 0.4814, 0.252], ["O", 0.8546, 0.7811, 0.5532], ["Ga", 0.9128, 0.3678, 0.7656], ["O", 0.5729, 0.4148, 0.8315], ["O", 0.3405, 0.9791, 0.8169], ["O", 0.7791, 0.4447, 0.8405], ["Ga", 0.8625, 0.5128, 0.9639], ["Ga", 0.967, 0.7382, 0.0934], ["B", 0.4025, 0.646, 0.6617], ["Ga", 0.8155, 0.6899, 0.6739], ["N", 0.435, 0.5311, 0.2418], ["Ga", 0.1983, 0.2834, 0.8092], ["O", 0.8875, 0.401, 0.6178], ["B", 0.2359, 0.4208, 0.0254], ["O", 0.0167, 0.6489, 0.2037], ["O", 0.3632, 0.8169, 0.4519], ["O", 0.0829, 0.0737, 0.3334], ["O", 0.7436, 0.0169, 0.074], ["Ga", 0.6788, 0.3218, 0.3384], ["O", 0.6944, 0.3614, 0.6151], ["Ga", 0.8331, 0.81, 0.9309]]}, "structure_after_r2scan": {"lattice_angstrom": [[12.065, -0.201, -0.078], [-0.201, 11.844, -0.096], [-0.078, -0.096, 12.114]], "sites_fractional": [["B", 0.3343, 0.2825, 0.6384], ["O", 0.733, 0.4766, 0.0462], ["O", 0.2336, 0.1466, 0.8508], ["Ga", 0.8212, 0.1627, 0.1695], ["O", 0.6825, 0.2179, 0.2178], ["N", 0.2664, 0.7166, 0.9316], ["N", 0.5019, 0.9045, 0.1151], ["O", 0.3787, 0.5356, 0.6563], ["B", 0.1754, 0.3684, 0.3968], ["B", 0.2376, 0.1192, 0.5374], ["N", 0.6763, 0.465, 0.2478], ["O", 0.8891, 0.6608, 0.9681], ["O", 0.2904, 0.1148, 0.4381], ["N", 0.4488, 0.2631, 0.6276], ["B", 0.5645, 0.1368, 0.8921], ["O", 0.1112, 0.9827, 0.0281], ["O", 0.6699, 0.2024, 0.8831], ["B", 0.1147, 0.8921, 0.0947], ["Ga", 0.7736, 0.5265, 0.3611], ["O", 0.101, 0.9409, 0.7359], ["N", 0.3135, 0.359, 0.738], ["O", 0.5626, 0.0271, 0.9075], ["B", 0.0367, 0.8713, 0.8056], ["B", 0.9283, 0.8637, 0.5078], ["Ga", 0.4091, 0.4532, 0.3818], ["B", 0.0966, 0.9646, 0.6276], ["B", 0.9518, 0.5836, 0.2628], ["B", 0.1571, 0.7585, 0.9244], ["O", 0.1081, 0.9008, 0.209], ["O", 0.1702, 0.3892, 0.9311], ["B", 0.3976, 0.7159, 0.4685], ["O", 0.4304, 0.3209, 0.2922], ["B", 0.6566, 0.8207, 0.8165], ["O", 0.3691, 0.6309, 0.3947], ["Ga", 0.323, 0.214, 0.3232], ["O", 0.3158, 0.5412, 0.8391], ["Ga", 0.4322, 0.3927, 0.1487], ["O", 0.1766, 0.0295, 0.5754], ["O", 0.275, 0.41, 0.4387], ["B", 0.3151, 0.659, 0.841], ["Ga", 0.2148, 0.0064, 0.2839], ["O", 0.2138, 0.5159, 0.082], ["Ga", 0.2578, 0.1935, 0.0713], ["B", 0.3627, 0.624, 0.2711], ["Ga", 0.5868, 0.6102, 0.257], ["Ga", 0.9756, 0.965, 0.2937], ["Ga", 0.6164, 0.9417, 0.0199], ["N", 0.3027, 0.1142, 0.2026], ["O", 0.3282, 0.0684, 0.9969], ["N", 0.6925, 0.5976, 0.6441], ["O", 0.1819, 0.2881, 0.3089], ["Ga", 0.4179, 0.0323, 0.1301], ["B", 0.6747, 0.4327, 0.1333], ["N", 0.1194, 0.7802, 0.0427], ["O", 0.5674, 0.8461, 0.7557], ["N", 0.9844, 0.109, 0.9312], ["N", 0.902, 0.0335, 0.1829], ["Ga", 0.9435, 0.3667, 0.3713], ["O", 0.9289, 0.24, 0.2828], ["N", 0.672, 0.6533, 0.3935], ["O", 0.4577, 0.6876, 0.5648], ["B", 0.0316, 0.6479, 0.8021], ["Ga", 0.6608, 0.36, 0.9402], ["O", 0.5964, 0.229, 0.4229], ["O", 0.9383, 0.6287, 0.7376], ["N", 0.0819, 0.7587, 0.8291], ["N", 0.3168, 0.3417, 0.0572], ["Ga", 0.7991, 0.758, 0.396], ["N", 0.3681, 0.7189, 0.7505], ["Ga", 0.6009, 0.602, 0.5243], ["B", 0.7921, 0.3788, 0.5606], ["Ga", 0.4656, 0.3068, 0.7769], ["O", 0.011, 0.9187, 0.5633], ["Ga", 0.5563, 0.3116, 0.537], ["Ga", 0.6752, 0.4736, 0.7289], ["N", 0.7979, 0.3874, 0.4372], ["O", 0.5299, 0.4634, 0.4785], ["B", 0.3986, 0.8551, 0.3421], ["O", 0.4744, 0.1991, 0.877], ["O", 0.0703, 0.3607, 0.7675], ["N", 0.0942, 0.1885, 0.0841], ["O", 0.4912, 0.8091, 0.2976], ["O", 0.3329, 0.9186, 0.2851], ["N", 0.9406, 0.9102, 0.8556], ["N", 0.9655, 0.4036, 0.925], ["O", 0.5906, 0.7245, 0.1578], ["Ga", 0.4238, 0.8657, 0.79], ["O", 0.8362, 0.2244, 0.7786], ["B", 0.3326, 0.4804, 0.7451], ["B", 0.8345, 0.9564, 0.1161], ["B", 0.0613, 0.0849, 0.0162], ["Ga", 0.2315, 0.6671, 0.0793], ["O", 0.8866, 0.6354, 0.3455], ["B", 0.0728, 0.441, 0.8712], ["O", 0.7576, 0.7859, 0.7781], ["O", 0.2974, 0.6893, 0.216], ["O", 0.0853, 0.5572, 0.8482], ["B", 0.5953, 0.2321, 0.1399], ["Ga", 0.0658, 0.1934, 0.2394], ["N", 0.8587, 0.8449, 0.0824], ["B", 0.7733, 0.1591, 0.8413], ["O", 0.5237, 0.1517, 0.1104], ["N", 0.8984, 0.8812, 0.3952], ["O", 0.2439, 0.2186, 0.6023], ["B", 0.9124, 0.0256, 0.8771], ["O", 0.6671, 0.8255, 0.9309], ["N", 0.5877, 0.3491, 0.0919], ["O", 0.0765, 0.3951, 0.4378], ["B", 0.3072, 0.0664, 0.8836], ["Ga", 0.9649, 0.2583, 0.9924], ["O", 0.7997, 0.0509, 0.861], ["O", 0.8283, 0.2594, 0.0546], ["B", 0.5267, 0.8148, 0.1863], ["O", 0.9358, 0.4703, 0.2581], ["O", 0.8564, 0.7761, 0.5502], ["Ga", 0.9098, 0.3591, 0.7679], ["O", 0.5654, 0.418, 0.826], ["O", 0.3429, 0.9846, 0.8122], ["O", 0.7726, 0.4412, 0.8413], ["Ga", 0.8618, 0.5109, 0.9608], ["Ga", 0.9663, 0.7381, 0.0879], ["B", 0.4013, 0.6498, 0.662], ["Ga", 0.8183, 0.6916, 0.6743], ["N", 0.4392, 0.5354, 0.2419], ["Ga", 0.1946, 0.284, 0.8105], ["O", 0.8832, 0.396, 0.6224], ["B", 0.2354, 0.4214, 0.0252], ["O", 0.0121, 0.6439, 0.1928], ["O", 0.3784, 0.8246, 0.451], ["O", 0.0875, 0.0722, 0.337], ["O", 0.738, 0.0106, 0.084], ["Ga", 0.6766, 0.3191, 0.3382], ["O", 0.6893, 0.3577, 0.6136], ["Ga", 0.8323, 0.811, 0.928]]}, "run_times": ["r²SCAN and HSE06 on the channel's crystal in our DFT code (8 atoms): 44 s on 16 vCPUs (Intel Xeon).", "melt, quench and vibrations of the glass with PET-MAD, 6 runs (134 atoms): 4,200 to 6,665 s each on 4 vCPUs (AMD EPYC).", "r²SCAN relaxation of the glass in our DFT code, 6 runs (134 atoms): 223 to 1,014 s each on 16 vCPUs (AMD EPYC, Intel Xeon).", "levels of the glass in our DFT code, once with HSE06 and twice with dielectric-dependent PBE0, 6 runs (134 atoms): 351 to 719 s each on 16 vCPUs (AMD EPYC, Intel Xeon).", "melt and quench of the insulator on the channel with PET-MAD, 10 runs (268 atoms): 950 to 1,632 s each on 16 vCPUs (AMD EPYC, Intel Xeon).", "r²SCAN relaxation of the stack in our DFT code, 10 runs (268 atoms): 263 to 537 s each on 16 vCPUs (AMD EPYC, Intel Xeon)."]}